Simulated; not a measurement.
{"formula": "Fe3RhPd2", "space_group": "Cmmm", "property": "relaxed structure and formation energy", "method": {"name": "r²SCAN", "program": "dft", "known_error": "On magnetic metals in our tests, it missed measured formation enthalpies by 0.08 eV per atom and volumes by 2% on average. Its competing phases and elements may have used any of our builds. Put on one zero, their energies agreed within 0.13 meV per atom in nine of ten, but about one magnetic run in fifty ended in another state."}, "notes": ["A learned potential took the relaxation's first steps, and DFT finished it. No distortion of lower symmetry was looked for, except any that an order of spins or orbitals brings, so the crystal may be unstable against one.", "The hull is built from a list of measured and predicted phases of these elements, in the same method. Most of those were relaxed by a learned potential and then loosely by DFT, which in a few left the potential's cell as it was.", "In our tests the cohesive energies of 22 transition metals missed by 0.4 eV per atom on average, and a compound carries its elements' errors in proportion.", "The states at the Fermi level are averaged over about 0.1 eV.", "A label such as Fe1 counts that element's sites, in the structure's order.", "The formation energy is relative to ferromagnetic bcc Fe, fcc Rh and fcc Pd (ferromagnetic in r²SCAN, unlike the real metal; the moments lower that metal by about 10 meV per Pd atom).", "Our list of phases has no other structure of this formula, so none was compared.", "r²SCAN puts the magnetic metals Cr, Fe and Co too low in energy beside many of their compounds, so one that has been made can seem unstable, most of all where that element is among its competing phases. In our tests, the formation energies of CoSb, Co₂P, Zr₂Co, HfCo₂, FeGe, FeSi and Cr₃Si lay about 0.1 to 0.2 eV per atom above measured ones, but those of Pt's alloys with Cr or Fe (CrPt₃, FePt, FePt₃ and Fe₃Pt) lay about as far below.", "The calculation leaves out spin–orbit coupling, which is strong on Rh, and can change or remove the moments, and with them the order and any gap.", "r²SCAN can give a metal moments that are too large, or that the real one lacks, and can choose the wrong order."], "values": {"formation_energy_eV_per_atom": -0.119, "energy_above_hull_meV_per_atom": 59, "cohesive_energy_eV_per_atom": 4.73, "band_gap_eV": 0.0, "states_at_fermi_level_per_eV_per_atom": 0.77, "unenhanced_sommerfeld_coefficient_mJ_per_K2_per_mol_of_atoms": 1.81, "density_g_per_cm3": 9.81, "volume_Å3_per_atom": 13.63, "magnetic_order": "ferromagnetic", "kind_of_order_is_decided_in_this_method": true, "net_moment_μB_per_formula_unit": 11.27, "dimensions_of_bonding": 3, "is_polar": false, "nearest_neighbours_Å": {"Fe–Rh": 2.61, "Fe–Pd": 2.65}, "neighbours": {"Fe1": "4 Rh at 2.65 Å, 4 Pd at 2.66 Å and 4 Fe at 2.74 Å [cuboctahedron]", "Fe2": "2 Rh at 2.61 Å, 6 Pd (4 at 2.65 and 2 at 2.66 Å) and 4 Fe (2 at 2.74 and 2 at 2.84 Å) [cuboctahedron]", "Rh": "8 Fe (4 at 2.61 and 4 at 2.65 Å) and 4 Pd at 2.78 Å [cuboctahedron]", "Pd": "8 Fe (4 at 2.65 and 4 at 2.66 Å), 2 Pd at 2.74 Å and 2 Rh at 2.78 Å [cuboctahedron]"}, "shortest_distances_of_other_pairs_Å": {"Rh–Rh": 3.56}, "lowest_mixture_of_other_formulas": [{"formula": "FePd2", "space_group": "I4/mmm", "share_of_atoms": 0.5, "formation_energy_eV_per_atom": -0.161, "structure_is_from": "Alexandria"}, {"formula": "Fe5Rh3", "space_group": "Cmmm", "share_of_atoms": 0.333, "formation_energy_eV_per_atom": -0.212, "structure_is_from": "Alexandria"}, {"formula": "Fe3Rh", "space_group": "P4/mmm", "share_of_atoms": 0.167, "formation_energy_eV_per_atom": -0.165, "structure_is_from": "Alexandria"}], "energy_above_that_mixture_meV_per_atom": 59}, "structure": {"cell": {"a": 3.926, "b": 11.714, "c": 3.556}, "sites": [["Fe", "2a", 0, 0, 0], ["Fe", "4i", 0, 0.3374, 0], ["Rh", "2c", 0.5, 0, 0.5], ["Pd", "4j", 0, 0.1685, 0.5]], "relaxed_in": "r²SCAN", "before_relaxation": {"source": "a calculated one from the Alexandria database", "space_group": "Cmmm", "cell": {"a": 3.882, "b": 11.637, "c": 3.662}, "sites": [["Fe", "2a", 0, 0, 0], ["Fe", "4i", 0, 0.336, 0], ["Rh", "2c", 0.5, 0, 0.5], ["Pd", "4j", 0, 0.1674, 0.5]]}}, "run_times": {"relaxation_and_ground_state": ["The learned potential PET-OMat, first guess at the structure, which DFT may not use (6 atoms): 9 s on 4 vCPUs (AMD EPYC).", "r²SCAN single point, 9 runs (6 atoms): from 11 s (576 k-points, light settings) to 34 s (1,080 k-points, spin-polarised) on 4 vCPUs (AMD EPYC), summing to 3.0 min.", "r²SCAN single point, 12 runs (spin-polarised): from 10 s (12 atoms, 300 k-points, light settings) to 35 s (24 atoms, 144 k-points, light settings) on 16 vCPUs (AMD EPYC), summing to 3.2 min.", "r²SCAN relaxation, 4 runs (spin-polarised): from 16 s (6 atoms, 480 k-points, 7 steps) to 28 s (12 atoms, 240 k-points, 7 steps) on 16 vCPUs (AMD EPYC), summing to 81 s.", "r²SCAN single point (12 atoms, 288 k-points, spin-polarised, light settings): 48 s on 16 vCPUs (AMD EPYC).", "r²SCAN relaxation, 2 runs (12 atoms, spin-polarised): 61 s (297 k-points, 4 steps) and 2.2 min (224 k-points, 9 steps) on 16 vCPUs (AMD EPYC).", "r²SCAN single point with band energies (6 atoms, 1,080 k-points, bands at 415 k-points, spin-polarised): 19 s on 16 vCPUs (AMD EPYC).", "Together these used 2.6 vCPU-hours."]}}